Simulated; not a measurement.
{"formula": "BaMgF4", "space_group": "Cmc2_1", "property": "the elastic constants, and the bulk, shear and Young's moduli", "method": {"name": "small strains, starting from the crystal as relaxed in r²SCAN+D3", "program": "our DFT code", "run_in": "r²SCAN+D3", "as_run": ["Our DFT code strained the relaxed crystal, in r²SCAN+D3."], "by_quantity": ["bulk modulus: r²SCAN+D3, Hill's mean"], "in_general": "The cell is strained slightly along each independent direction, its atoms are relaxed, and the elastic constants are read from the stresses, in the ground state's own method and magnetic order. The moduli are Hill's means for a dense polycrystal at 0 K. They say how a perfect crystal gives at first, and nothing of when it yields or breaks. Our DFT code, VASP or ABINIT gives the forces and stresses, and our own scripts fit the constants to them. Outside our DFT code they also relax the atoms, and they correct VASP's stress for its cutoff."}, "notes": ["Our DFT code strained the relaxed crystal, in r²SCAN+D3."], "values": {"bulk_modulus_in_GPa": 61, "shear_modulus_in_GPa": 35, "Young's_modulus_in_GPa": 88}, "structure": {"cell": {"a": 4.117, "b": 14.371, "c": 5.792}, "sites": [["Ba", "4a", 0, 0.147, 0], ["Mg", "4a", 0, 0.4133, 0.0346], ["F", "4a", 0, 0.0792, 0.5417], ["F", "4a", 0, 0.3035, 0.2346], ["F", "4a", 0, 0.3313, 0.7709], ["F", "4a", 0, 0.4763, 0.3421]], "relaxed_in": "r²SCAN+D3", "starting_structure": "a measured one from the Crystallography Open Database"}, "notes_on_the_results": {"notes": ["Elastic constants in GPa (atoms relaxed under strains of about 1%, x along a and y in the plane of a and b): C₁₁ = 146, C₁₂ = 34.5, C₁₃ = 67.1, C₂₂ = 82.3, C₂₃ = 25.4, C₃₃ = 103, C₄₄ = 25.6, C₅₅ = 57.3, C₆₆ = 33.9.", "A polycrystal, by Hill's mean: bulk modulus 61.2 GPa, shear modulus 35.1 GPa, Young's modulus 88.4 GPa, Poisson's ratio 0.26."]}, "run_times": {"this_calculation": ["Our DFT code, r²SCAN+D3 relaxation in a fixed cell for the elastic constants, 7 runs (12 atoms, 135 k-points): from 8 s (3 steps) to 29 s (6 steps) on 16 vCPUs (AMD EPYC), summing to 2.4 min."]}}